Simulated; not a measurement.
{"formula": "Ti2Ta2NbB6", "space_group": "Cmmm", "property": "Bader charges", "method": {"name": "r²SCAN, with Bader's analysis of the density", "program": "our DFT code", "known_error": "In our tests on over 100 crystals, our DFT code's and VASP's mean charges of an element differed by 0.01 e in the median, and by about 0.3 e at most, in perchlorates, where our DFT code's match a calculation with all the electrons."}, "notes": ["Sites are numbered by element in the order of the structure's list, and are given only where an element's atoms differ by 0.05 e or more.", "A Bader charge is not an oxidation state: in a salt it's usually smaller, and in an alloy it also counts how the atoms share the space.", "Our own script averages the atoms' charges, and gives any maximum of the density on a bond between two like atoms of a non-metal or metalloid to those atoms.", "Electrons between the atoms, as in an electride, count as an atom's unless the density has a maximum there.", "The values leave out spin–orbit coupling."], "values": {"mean_charges_e": {"Ti": 1.38, "Ta": 1.01, "Nb": 1.44, "B": -1.04}, "charges_of_unlike_sites_e": {"B1": -1.18, "B2": -1.07, "B3": -0.86}, "mean_basin_volumes_Å3": {"Ti": 9.1, "Ta": 13.8, "Nb": 11.4, "B": 9.5}}, "structure": {"cell": {"a": 3.095, "b": 22.518, "c": 3.276}, "sites": [["Ti", "4i", 0, 0.3863, 0], ["Ta", "4j", 0, 0.1931, 0.5], ["Nb", "2a", 0, 0, 0], ["B", "4i", 0, 0.2727, 0], ["B", "4j", 0, 0.0824, 0.5], ["B", "4j", 0, 0.4595, 0.5]], "relaxed_in": "r²SCAN", "starting_structure": "a calculated one from the Open Quantum Materials Database"}, "ground_state": {"method": "r²SCAN", "program": "our DFT code", "energy_above_hull_meV_per_atom": 18, "magnetic_order": "none"}, "run_times": {"this_property": ["Our DFT code, r²SCAN single point with Bader charges (11 atoms, 960 k-points): 15 s on 16 vCPUs (AMD EPYC)."]}}